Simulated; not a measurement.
{"formula": "ScPd3Al2", "space_group": "P4/mmm", "property": "optical response and colour of a metal", "method": {"name": "r²SCAN", "program": "dft", "known_error": "In our tests on 21 metals, its reflectance near 633 nm missed the measured one by 4 percentage points in the median, but by 19 to 28 in copper, TiN and AuAl₂, and in an earlier test by 38 in VN."}, "notes": ["The spectrum is that of independent particles, without local fields or spin–orbit coupling. The free electrons' damping isn't calculated, but taken as 0.1 eV. The transitions between bands are smeared by 0.1 eV, and their lifetimes, which would smooth peaks and dips, are left out.", "A reflectance is a flat surface's at normal incidence, and the colour is that of its mirror reflection in daylight. They and ε are means over polarisations. The film is free-standing and has that mean ε, and the sunlight is AM1.5G. The sphere is far smaller than the wavelength, and a value for a range is a mean over photon energy. The dip is the lowest clear local minimum from 390 to 750 nm, and its place is only rough.", "The lowest plasmon is taken as the first energy at which ε₁ rises through zero with an ε₂ under 2, or under 5 if that zero is sharp. The strongest peak of energy loss can lie far higher. Over 8 eV ε₁ often grazes zero, so the plasmon can be many eV wide, and another zero could have counted. Its energy hasn't been tested against measurement."], "values": {"unscreened_plasma_energy_of_free_electrons_eV": 5.88, "least_unscreened_plasma_energy_over_polarisations_eV": 4.41, "polarisation_of_plasmon_and_onset": "across c", "lowest_plasmon_eV": 15.23, "interband_onset_eV": null, "reflectance_percent": {"450 nm": 32, "550 nm": 51, "633 nm": 64, "650 nm": 66}, "permittivity_at_633_nm": {"ε1": -7.8, "ε2": 8.0}, "dip_in_reflectance": {"wavelength_nm": 430, "reflectance_percent": 31}, "interband_ε2": {"0.5 eV": 25, "0.75 eV": 37, "1 eV": 39, "1.25 eV": 24, "1.5 eV": 14, "2 eV": 7.4, "3 eV": 7.6, "5 eV": 8.2}, "plasmonic_quality_−ε1/ε2_at_633_nm": 0.98, "colour_CIELAB": {"L*": 77, "a*": 5, "b*": 22, "C*": 23}, "sunlight_absorbed_by_an_opaque_piece_percent": 36, "daylight_through_a_10_nm_film_percent": 50, "width_of_hyperbolic_range_eV": 0.0, "absorption_of_a_small_sphere_in_water_um2_per_um3": {"400 to 700 nm": 28, "700 to 1350 nm": 4.8}, "mean_interband_ε2_from_800_to_2500_nm": 30}, "structure": {"cell": {"a": 3.06, "c": 9.84}, "sites": [["Sc", "1a", 0, 0, 0], ["Pd", "1d", 0.5, 0.5, 0.5], ["Pd", "2h", 0.5, 0.5, 0.1968], ["Al", "2g", 0, 0, 0.3431]], "relaxed_in": "r²SCAN", "starting_structure": "a calculated one from the Alexandria database"}, "ground_state": {"method": "r²SCAN", "program": "dft", "energy_above_hull_meV_per_atom": 50, "magnetic_order": "none"}, "notes_on_the_results": {"notes": ["The free electrons' plasma energy is 5.88 eV (6.5 across c and 4.4 along c). The plasmon is given for light polarised across c, where the crystal conducts best. That polarisation's ε₁ first rises through zero at 2.47 eV, but with an ε₂ of 6.7 that is too damped to count as a plasmon. The lowest zero that is sharp, or has little loss, is the plasmon at 15.23 eV.", "Up to 8 eV, the mean ε₂ of the transitions between bands has local peaks of 39 at 1.0 eV and 11 at 3.9 eV. For light polarised across c, the ε₂ of the transitions between bands is already over 1 at 0.3 eV, the lowest energy that is looked at, so no onset is given. A clear window, in which it stays under 1 just above the plasmon, is looked for only where the plasmon lies under 5 eV.", "At 633 nm, by axis, ε is −5.5 + 8.0i across c and −12 + 7.9i along c. Depending on the polarisation, it reflects 57% across c and 76% along c, a contrast of 18 points by the unrounded values.", "Between 0.5 and 5 eV, a small sphere of it in water absorbs with its most prominent peak at 2.40 eV, where its cross-section for each volume is 39 μm² per μm³ and ε is −3.7 + 5.0i for the polarisation that absorbs most. By 5 eV that cross-section has risen further, to 52. The sphere's plasmon needs ε₁ near −3.5 and a small ε₂.", "From 4.01 eV to 5.22 eV, ε₁ is negative for one polarisation and positive for another, and that is the widest of several such stretches. But to count as hyperbolic it has to be larger in size than ε₂ in both, and no such range is 0.05 eV wide. Within that stretch it comes nearest at 4.24 eV, where ε is −0.78 + 9.3i across c and 3.0 + 8.8i along c."]}, "run_times": {"this_property": ["r²SCAN single point with independent-particle optics (6 atoms, 588 k-points, 147-point k-mesh for the optics, 87 bands, k·p interpolation between the k-points): 44 s on 4 vCPUs (AMD EPYC)."]}}